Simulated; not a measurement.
{"formula": "CaAl2Si6O16", "space_group": "P1", "property": "elastic stiffness", "method": {"name": "r²SCAN, from the stresses under strains of about 1% with the atoms relaxed, at 0 K", "program": "dft", "known_error": "In our tests of r²SCAN on semiconductors and insulators without moments, the bulk modulus was typically 6% from the measured one (167 crystals), and the shear modulus 4%, mostly too high (57)."}, "notes": ["The constants are the independent ones, in Voigt's notation, with x along a and y in the plane of a and b.", "The first three moduli are a polycrystal's, as Hill's means of Reuss's and Voigt's bounds, and they give the sound speeds and the Debye temperature. The hydrostatic bulk modulus is a single crystal's, in the limit of zero pressure. The minimum conductivity is Cahill's estimate of what vibrations alone would carry in the same solid fully disordered, at high temperature, and isn't the crystal's.", "An elastically stable crystal can still have unstable vibrations.", "The remaining notes are on the crystal's structure and ground state.", "The gap in r²SCAN is typically 20 to 30% too narrow, by our tests."], "caution": "Some of these results are doubtful; see the notes after them.", "structure": {"cell": {"a": 4.846, "b": 8.372, "c": 8.674, "alpha": 89.61, "beta": 89.75, "gamma": 89.21}, "sites": [["Ca", "1a", 0.0194, 0.0132, -0.0132], ["Al", "1a", 0.0005, 0.8516, 0.6662], ["Al", "1a", 0.7959, 0.717, 0.1661], ["Si", "1a", 0.0412, 0.2319, 0.6693], ["Si", "1a", 0.2878, 0.2118, 0.3312], ["Si", "1a", 0.3, 0.8496, 0.3336], ["Si", "1a", 0.5184, 0.7317, 0.8471], ["Si", "1a", 0.5586, 0.3628, 0.8394], ["Si", "1a", 0.7839, 0.3459, 0.1596], ["O", "1a", 0.0371, 0.2193, 0.2026], ["O", "1a", 0.0796, 0.8428, 0.1909], ["O", "1a", 0.1589, 0.2596, 0.4969], ["O", "1a", 0.1447, 0.8226, 0.4918], ["O", "1a", 0.2215, 0.8202, 0.8274], ["O", "1a", 0.2882, 0.2595, 0.7954], ["O", "1a", 0.4164, 0.0351, 0.3245], ["O", "1a", 0.4682, 0.5408, 0.884], ["O", "1a", 0.5308, 0.332, 0.2812], ["O", "1a", 0.5522, 0.7304, 0.3078], ["O", "1a", 0.6702, 0.8125, -0.0049], ["O", "1a", 0.6871, 0.2685, 0.9924], ["O", "1a", 0.703, 0.748, 0.6965], ["O", "1a", 0.7903, 0.3575, 0.7044], ["O", "1a", 0.8968, 0.5199, 0.1403], ["O", "1a", 0.9309, 0.0567, 0.7088]], "relaxed_in": "r²SCAN", "starting_structure": "a calculated one from the Materials Project"}, "values": {"bulk_modulus_GPa": 23.2, "shear_modulus_GPa": 28.6, "young_modulus_GPa": 60.7, "poisson_ratio": 0.06, "elastically_stable": true, "elastic_constants_GPa": {"C11": 60.9, "C12": 4.6, "C13": 0.2, "C22": 63.4, "C23": 9.9, "C33": 97.1, "C44": 26.3, "C55": 33.2, "C66": 29.7, "C14": -6.5, "C15": -1.5, "C16": -9.5, "C24": 1.4, "C25": -17.2, "C26": -15.0, "C34": -2.7, "C35": -11.9, "C36": -6.8, "C45": 1.6, "C46": -8.3, "C56": -0.3}, "density_g_per_cm3": 2.45, "hydrostatic_bulk_modulus_GPa": 18.5, "bulk_modulus_bounds_GPa": [18.5, 27.9], "shear_modulus_bounds_GPa": [25.5, 31.6], "universal_anisotropy_index": 1.7, "bulk_over_shear_modulus": 0.81, "young_moduli_along_x_y_z_GPa": [54.1, 46.5, 90.2], "linear_compressibilities_along_x_y_z_per_TPa": [20.0, 22.3, 12.0], "longitudinal_sound_speed_km_per_s": 5.0, "transverse_sound_speed_km_per_s": 3.42, "mean_sound_speed_km_per_s": 3.72, "debye_temperature_K": 459, "minimum_lattice_thermal_conductivity_W_per_m_K": 1.1}, "ground_state": {"method": "r²SCAN", "program": "dft", "energy_above_hull_meV_per_atom": 43, "magnetic_order": "none"}, "notes_on_the_results": {"notes": ["The crystal is so anisotropic that its polycrystal's bulk modulus, and what follows from that, is only a rough guide."]}, "run_times": {"this_property": ["r²SCAN relaxation in a fixed cell for the elastic constants, 13 runs (25 atoms, 48 k-points): from 54 s (5 steps) to 2.9 min (6 steps) on 4 vCPUs, summing to 23 min."]}}